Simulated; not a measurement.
{"formula": "NaLa5Se8", "space_group": "I-4", "property": "spin–orbit splittings at the band edges", "method": {"name": "r²SCAN with spin–orbit coupling", "program": "dft", "known_error": "In our tests on 11 semiconductors with no atom heavier than tellurium, r²SCAN's split-off energies were typically 5% under the measured ones (in Carrier and Wei, arXiv:cond-mat/0403409), while its gaps are usually too narrow, and its spin splittings have had only one test against measurement (Sakano et al., arXiv:1205.3005)."}, "notes": ["The bands, and so the gap, were made self-consistent with spin–orbit coupling, with no atom moved.", "The remaining notes are on the crystal's structure and ground state.", "The gap in r²SCAN+rVV10 is typically 20 to 30% too narrow, by our tests."], "values": {"r²SCAN_gap_without_the_coupling_eV": 2.01, "r²SCAN_gap_with_the_coupling_eV": 1.87, "valence_top_at": "Γ", "conduction_bottom_at": "Γ", "valence_spin_splitting_meV": 0, "valence_spin_splitting_coefficient_α_eV_Å": "under 0.05", "conduction_spin_splitting_meV": 0, "conduction_spin_splitting_coefficient_α_eV_Å": "under 0.05"}, "structure": {"cell": {"a": 9.046, "c": 9.065}, "sites": [["Na", "2a", 0, 0, 0], ["La", "2c", 0, 0.5, 0.25], ["La", "8g", 0.1294, 0.2522, 0.6291], ["Se", "8g", 0.0736, 0.3246, 0.9522], ["Se", "8g", 0.0755, 0.1791, 0.3095]], "relaxed_in": "r²SCAN+rVV10", "starting_structure": "a calculated one, made by putting other elements into a structure from the Materials Project or the Crystallography Open Database and relaxing it with the learned potential PET-OMat"}, "ground_state": {"method": "r²SCAN+rVV10", "program": "dft", "energy_above_hull_meV_per_atom": 0, "magnetic_order": "none"}, "notes_on_the_results": {"notes": ["Without the coupling, the valence edge at Γ has three levels within 111 meV. With it, the second pair of levels there lies 66 meV lower than the first, and the third 472 meV lower. The closest fit to one threefold level has a split-off energy of 429 meV. That doesn't count as a value, since without the coupling another level lies 433 meV lower, and the coupling here may be strong enough to mingle the two.", "Without the coupling, the conduction edge isn't a threefold level that lies clear of the other bands, so it gets no split-off energy.", "Spins at the valence edge: the band's two branches lie within 1 meV of each other. Near Γ they have no splitting that is linear in k, or one with a coefficient under 0.05 eV Å.", "Spins at the conduction edge: the band's two branches lie within 1 meV of each other. Near Γ they have no splitting that is linear in k, or one with a coefficient under 0.05 eV Å. The fit gives about 0.015, which is too small to be resolved here."]}, "run_times": {"this_property": ["r²SCAN single point, 2 runs (14 atoms): 16 s (3×3×3 k-mesh) and 16 s (96 k-points) on 4 vCPUs (Intel Xeon).", "r²SCAN single point with band energies (14 atoms, 3×3×3 k-mesh, bands at 44 k-points): 23 s on 16 vCPUs (Intel Xeon).", "r²SCAN single point with band energies (14 atoms, 3×3×3 k-mesh, bands at 6 k-points): 23 s on 4 vCPUs (Intel Xeon).", "r²SCAN+SOC single point with band energies (14 atoms, 3×3×3 k-mesh, with a search for the band edges over many further k-points): 82 s on 16 vCPUs (Intel Xeon).", "Together these used 32 vCPU-minutes."]}}